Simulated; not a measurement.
{"formula": "LiPbPuO5", "space_group": "C2/c", "property": "orbital make-up of the electronic states", "method": {"name": "r²SCAN+U (U = 1 eV on Pu), with Löwdin's projections of the states", "program": "dft", "known_error": "We haven't tested it with a U on an f shell, and without a U another choice of orbitals often changes a share by 10 to 60% of itself, and typically moves a centre by 0.1 eV, or by 0.3 for an early metal's d and 0.7 for a metal's p."}, "notes": ["The DFT code projects the states on free atoms' orbitals, made orthogonal by Löwdin's method, and our own script averages over energy, so counts and shares are approximate.", "A shell's centre is the mean energy of the middle 80% of its filled states, over all its element's atoms, and its marks are the means around their 10% and 90% points. Its count includes its share of the bonds, so a formally empty shell has one too.", "What a shell has below the lowest energy that is counted, as in the 2s bands of N, O and F, is left out, so its count can be short.", "Energies are from the valence-band top, and states are counted down to −12 eV, or −17 for Pb 6s. A shell may have gaps between its marks, so its centre is a mean and needn't be a level. Weight in a distant band can pull a mark far out, and the centre too.", "The U lowers the filled states of the shell that it acts on and raises the empty ones, so these figures depend on its size.", "In reality the 5f states of Pu are much changed by spin–orbit coupling and by correlation, which are left out, so their figures are only a rough guide.", "The shares of the highest filled and the lowest empty state are means over any states that are degenerate with them. Those within 0.3 eV can differ, since a flatter band nearby can outweigh that state.", "The rest of the states lies in shells that aren't named, such as most elements' outer s, or in no orbital, as between the atoms. Most metals' empty p shells aren't projected on, so their neighbours' counts and shares take in part of that weight.", "The d shell of Pu is wide enough to take in part of the neighbours' states, so its weight in the filled states can be too high.", "These states are calculated without spin–orbit coupling, which would split Pb 6p.", "The remaining notes are on the crystal's structure and ground state.", "With spin–orbit coupling a gap in r²SCAN+U is usually too narrow, so it needn't be nearer the real one than the gap without.", "r²SCAN+U can choose the wrong magnetic order, or give one to a crystal that really has none."], "caution": "The crystal's structure or ground state is in some doubt; see the notes after the results.", "structure": {"cell": {"a": 7.094, "b": 9.471, "c": 8.018, "beta": 115.11}, "sites": [["Li", "4e", 0, 0.0534, 0.25], ["Pb", "4e", 0, 0.435, 0.25], ["Pu", "4c", 0.25, 0.25, 0], ["O", "4e", 0, 0.6784, 0.25], ["O", "8f", 0.0602, 0.1921, 0.0901], ["O", "8f", 0.2459, 0.4453, 0.0932]], "relaxed_in": "r²SCAN+U (U = 1 eV on Pu)", "starting_structure": "a calculated one from the Alexandria database"}, "values": {"filled_shells": {"Pb 6s": {"electrons_per_atom": 1.8, "centre_eV": -5.01, "lower_mark_eV": -6.8, "upper_mark_eV": -0.6}, "Pb 6p": {"electrons_per_atom": 0.8, "centre_eV": -2.78, "lower_mark_eV": -4.1, "upper_mark_eV": -0.8}, "Pu 6d": {"electrons_per_atom": 1.7, "centre_eV": -3.54, "lower_mark_eV": -5.7, "upper_mark_eV": -2.1}, "Pu 5f": {"electrons_per_atom": 4.7, "centre_eV": -1.88, "lower_mark_eV": -3.2, "upper_mark_eV": -0.8}, "O 2p": {"electrons_per_atom": 4.6, "centre_eV": -2.19, "lower_mark_eV": -3.9, "upper_mark_eV": -0.6}}, "shares_within_0.3_eV_of_the_valence_band_top_percent": {"O 2p": 71, "Pu 5f": 11, "Pb 6s": 10, "Pb 6p": 1, "Pu 6d": 1, "the rest": 6}, "shares_within_0.3_eV_of_the_conduction_band_bottom_percent": {"Pu 5f": 79, "O 2p": 16, "Pb 6p": 2, "the rest": 3}, "shares_of_the_highest_filled_state_percent": {"O 2p": 71, "Pu 5f": 11, "Pb 6s": 9, "Pb 6p": 1, "the rest": 7}, "shares_of_the_lowest_empty_state_percent": {"Pu 5f": 86, "O 2p": 9, "Pb 6p": 3, "the rest": 2}}, "ground_state": {"method": "r²SCAN+U", "program": "dft", "energy_above_hull_meV_per_atom": 119, "magnetic_order": "antiferromagnetic"}, "notes_on_the_results": {"notes": ["The remaining notes are on the crystal's structure and ground state.", "The ground state's moments on plutonium are the spins alone, without the orbital moments that spin–orbit coupling brings. The real moments on plutonium, and their order, may be quite different, or they may vanish.", "The electrons with a U may settle in several states, and this is the lowest that a search found in this cell."]}, "run_times": {"this_property": ["r²SCAN+U single point with density of states (16 atoms, 100 k-points, 968-point k-mesh for the density of states, spin-polarised): 3.2 min on 16 vCPUs (Intel Xeon)."]}}